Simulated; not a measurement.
{"formula": "C24H30N4NiO2", "space_group": "P-1", "property": "effective masses", "method": {"name": "r²SCAN+rVV10 without spin–orbit coupling or phonons, as the bare bands' conductivity masses, averaged over each edge's carriers at 300 K", "program": "The DFT code and BoltzTraP2 26.3.1"}, "notes": ["A carrier's mass is the harmonic mean over directions.", "The distance to the next band is the least at one k-point, among the states within 0.1 eV of the edge.", "A density-of-states mass gives the effective density of states at 300 K, and can lie under the conductivity mass where a band isn't parabolic.", "Values are capped at 50 mₑ. A heavier mass is only rough, and the interpolation's noise can make it far too light.", "Coordinates of k are in the reciprocal axes of the conventional cell.", "The remaining notes are on the crystal's structure and ground state.", "In a crystal of molecules, the gap in r²SCAN+rVV10 was typically 35 to 45% narrower than by G₀W₀ in our tests."], "caution": "Some of these results are doubtful; see the notes after them.", "structure": {"cell": {"a": 5.976, "b": 9.232, "c": 10.243, "alpha": 81.23, "beta": 77.52, "gamma": 82.41}, "sites": [["N", "2i", 0.2381, 0.8419, 0.0117], ["N", "2i", 0.3857, 0.8009, 0.8938], ["H", "2i", 0.01, 0.6572, 0.9684], ["H", "2i", 0.0754, 0.4893, 0.5922], ["H", "2i", 0.0935, 0.1744, 0.5108], ["H", "2i", 0.1307, 0.4885, 0.1728], ["H", "2i", 0.1954, -0.0115, 0.564], ["H", "2i", 0.222, 0.7282, 0.3391], ["H", "2i", 0.2749, 0.1801, 0.2093], ["H", "2i", 0.3448, 0.1333, 0.5825], ["H", "2i", 0.3389, 0.2693, 0.8987], ["H", "2i", 0.4246, 0.6231, 0.4992], ["H", "2i", 0.3763, 0.0678, 0.0808], ["H", "2i", 0.4358, 0.2307, 0.3619], ["H", "2i", 0.4703, 0.0192, 0.2362], ["H", "2i", 0.46, 0.399, 0.9638], ["H", "2i", 0.5098, 0.5954, 0.2138], ["Ni", "1a", 0, 0, 0], ["C", "2i", 0.0221, 0.568, 0.7853], ["C", "2i", 0.032, 0.1111, 0.7258], ["C", "2i", 0.1005, 0.6502, 0.8656], ["C", "2i", 0.1359, 0.5564, 0.6529], ["C", "2i", 0.1664, 0.7931, 0.2526], ["C", "2i", 0.1727, 0.1021, 0.5866], ["C", "2i", 0.2971, 0.7711, 0.1244], ["C", "2i", 0.2984, 0.7243, 0.8144], ["C", "2i", 0.3312, 0.6304, 0.6018], ["C", "2i", 0.4123, 0.7133, 0.6804], ["C", "2i", 0.4246, 0.1113, 0.1626], ["C", "2i", 0.4877, 0.333, 0.8812], ["O", "2i", 0.1129, 0.0251, 0.8189]], "relaxed_in": "r²SCAN+rVV10", "starting_structure": "a measured one from the Crystallography Open Database"}, "values": {"electron_mass_mₑ": 44, "electron_masses_by_direction_mₑ": {"at 12° from the normal to the ab plane": 24, "at 5° from the normal to the ac plane": 47, "at 2° from a": "over 50"}, "electron_density_of_states_mass_mₑ": 12, "effective_density_of_conduction_states_at_300_K_per_cm3": 1e+21, "conduction_bottom_at": "zone-boundary point k = (0, 0, 0.5)", "distance_to_the_next_conduction_band_eV": 0.4, "hole_mass_mₑ": 25, "hole_masses_by_direction_mₑ": {"at 17° from a": 12, "at 19° from the normal to the ac plane": 39, "at 2° from the normal to the ab plane": "over 50"}, "hole_density_of_states_mass_mₑ": 13, "effective_density_of_valence_states_at_300_K_per_cm3": 1.2e+21, "valence_top_at": "zone-boundary point k = (0, 0.5, 0)", "distance_to_the_next_valence_band_eV": 0.14}, "ground_state": {"method": "r²SCAN+rVV10", "program": "dft", "energy_above_hull_meV_per_atom": 182, "magnetic_order": "none"}, "notes_on_the_results": {"notes": ["Electrons, whose edge lies at the zone-boundary point k = (0, 0, 0.5): 24.2 mₑ at 12° from the normal to the ab plane, 47.4 at 5° from the normal to the ac plane and 160 at 2° from a, with a harmonic mean of 43.7. Their density-of-states mass, with all bands and valleys, is 11.9 mₑ. At the edge's own wavevector, the next band lies 0.57 eV higher. Among the states within 0.1 eV of the edge, that vertical distance falls to about 0.40 eV.", "Holes, whose edge lies at the zone-boundary point k = (0, 0.5, 0): 11.5 mₑ at 17° from a, 39.4 at 19° from the normal to the ac plane and 130 at 2° from the normal to the ab plane, with a harmonic mean of 25.0. Their density-of-states mass, with all bands and valleys, is 12.9 mₑ. At the edge's own wavevector, the next band lies 0.34 eV lower. Among the states within 0.1 eV of the edge, that vertical distance falls to about 0.14 eV.", "HSE06 puts the conduction bottom near k = (0.11, 0.18, −0.41), so the electrons' masses may differ from these.", "HSE06 puts the valence top near k = (0.11, 0.18, −0.41), so the holes' masses may differ from these.", "The gap of these bands, 2.04 eV, is well under HSE06's with spin–orbit coupling, 3.45, so their edges may be other states than the real ones, or have other shapes.", "The remaining notes are on the crystal's structure and ground state.", "Its volume ends 6% smaller than in the measured structure from which it began. The calculation leaves out thermal and zero-point expansion."], "on_the_method": {"known_error": "We have no test on crystals of molecules or on bands as narrow as its electrons' and holes', whose masses depend strongly on the functional, and whose real carriers often hop as small polarons."}}, "run_times": {"this_property": ["r²SCAN+rVV10 single point with band energies, 5 runs (61 atoms, 20 k-points): from 8 s (bands at 1 k-point) to 43 s (bands at 320 k-points) on 16 vCPUs (AMD EPYC), summing to 2.2 min.", "BoltzTraP2, band interpolation and Boltzmann transport (61 atoms, 5 bands, 109 irreducible k-points): 3 s on 4 vCPUs (AMD EPYC).", "Together these used 36 vCPU-minutes."]}}